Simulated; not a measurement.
{"formula": "Cu2MnAsO6", "space_group": "P1", "property": "electric field gradients and quadrupole couplings", "method": {"name": "r²SCAN+U (U = 3 eV on Cu and 1.7 eV on Mn)", "program": "dft", "known_error": "In our tests on 74 crystals, none a known magnet or with a U, 83 quadrupole couplings lay typically 10% from the measured ones, but small ones can be far off, and in four salts with nearly degenerate d orbitals Fe's Mössbauer splittings were mostly 1.6 to 3 times too large."}, "notes": ["The gradients are for atoms at rest. Vzz is the tensor's principal value of largest size. A coupling is the size of eQVzz/h, for the isotope's tabulated quadrupole moment Q (Stone, IAEA, INDC(NDS)-0833, 2021). A site's number counts its element's sites in the structure's order.", "The gradients are those of the magnetic state, whose order, uneven filling of the orbitals or slight distortion can give a site a gradient or an asymmetry that the structure's symmetry forbids. Where it makes a site's atoms differ, the largest is given. An NQR line leaves out the hyperfine field of that order, which would split it.", "The remaining notes are on the crystal's structure and ground state.", "In our tests on ten oxides and oxychlorides of divalent Cu, the gap in r²SCAN with a U missed measured ones by 0.4 eV on average, and was from 1.0 too narrow to 0.4 too wide.", "r²SCAN+U can choose the wrong magnetic order, or give one to a crystal that really has none.", "Where Cu is beyond divalent, the gap and the moments can be false: r²SCAN with a U gave both to LaCuO₃, whose films are paramagnetic metals (Wang et al., arXiv:2504.07369, 2025).", "With a U, an order of the d orbitals can distort a crystal far more than it really does."], "caution": "Some of these results are doubtful; see the notes after them.", "structure": {"cell": {"a": 4.856, "b": 5.146, "c": 5.15, "alpha": 114.84, "beta": 91.31, "gamma": 118.15}, "sites": [["Cu", "1a", 0, 0, 0], ["Cu", "1a", 0.496, 0.01, 0.5116], ["Mn", "1a", 0.7761, 0.5624, 0.3729], ["As", "1a", 0.2935, 0.583, 0.8885], ["O", "1a", 0.083, 0.7634, 0.1827], ["O", "1a", 0.1694, 0.7383, 0.6763], ["O", "1a", 0.408, 0.4604, 0.1375], ["O", "1a", 0.5295, 0.4757, 0.6533], ["O", "1a", 0.641, 0.0221, 0.1468], ["O", "1a", 0.9273, 0.164, 0.7247]], "relaxed_in": "r²SCAN+U (U = 3 eV on Cu and 1.7 eV on Mn)", "starting_structure": "a calculated one from the Alexandria database"}, "values": {"sites": {"Cu1": {"Vzz_1e21_V_per_m2": 21.7, "asymmetry": 0.92, "Vzz_axis": "towards a neighbouring O", "isotope": "63Cu", "quadrupole_coupling_size_MHz": 116, "highest_NQR_line_MHz": 65.5}, "Cu2": {"Vzz_1e21_V_per_m2": -21.1, "asymmetry": 0.74, "Vzz_axis": "towards a neighbouring O", "isotope": "63Cu", "quadrupole_coupling_size_MHz": 112, "highest_NQR_line_MHz": 61.1}, "Mn": {"Vzz_1e21_V_per_m2": -1.2, "asymmetry": 0.97, "isotope": "55Mn", "quadrupole_coupling_size_MHz": 9.55, "highest_NQR_line_MHz": 2.54}, "As": {"Vzz_1e21_V_per_m2": 3.38, "asymmetry": 0.57, "isotope": "75As", "quadrupole_coupling_size_MHz": 25.4, "highest_NQR_line_MHz": 13.4}, "O1": {"Vzz_1e21_V_per_m2": 4.88, "asymmetry": 0.76, "isotope": "17O", "quadrupole_coupling_size_MHz": 3.02, "highest_NQR_line_MHz": 0.83}, "O2": {"Vzz_1e21_V_per_m2": 9.49, "asymmetry": 0.44, "isotope": "17O", "quadrupole_coupling_size_MHz": 5.88, "highest_NQR_line_MHz": 1.7}, "O3": {"Vzz_1e21_V_per_m2": 10.7, "asymmetry": 0.71, "isotope": "17O", "quadrupole_coupling_size_MHz": 6.6, "highest_NQR_line_MHz": 1.83}, "O4": {"Vzz_1e21_V_per_m2": 12.8, "asymmetry": 0.51, "isotope": "17O", "quadrupole_coupling_size_MHz": 7.9, "highest_NQR_line_MHz": 2.26}, "O5": {"Vzz_1e21_V_per_m2": 9.11, "asymmetry": 0.91, "isotope": "17O", "quadrupole_coupling_size_MHz": 5.64, "highest_NQR_line_MHz": 1.51}, "O6": {"Vzz_1e21_V_per_m2": 11.1, "asymmetry": 0.97, "isotope": "17O", "quadrupole_coupling_size_MHz": 6.86, "highest_NQR_line_MHz": 1.82}}}, "ground_state": {"method": "r²SCAN+U", "program": "dft", "energy_above_hull_meV_per_atom": 100, "magnetic_order": "antiferromagnetic"}, "notes_on_the_results": {"notes": ["By Löwdin's projections, Cu1's d orbitals hold 9.26 electrons, and dxy + dx²−y² − (dxz + dyz)/2 − dz² is +0.55, with z along the axis of Vzz; Cu2's d orbitals hold 9.27 electrons, and dxy + dx²−y² − (dxz + dyz)/2 − dz² is −0.62, with z along the axis of Vzz. These counts move charge from anions to cations, so they compare only between sites with like neighbours, and to about 0.03 electron. A positive imbalance makes Vzz more positive, but uneven p orbitals, which aren't counted, often outweigh it.", "Where the asymmetry is near 1, Vzz's sign and axis say little.", "The remaining notes are on the crystal's structure and ground state.", "The crystal's relaxation began in space group R3 with 10 atoms in the primitive cell, and didn't keep that symmetry.", "The electrons with a U may settle in several states, and this is the lowest that a search found in this cell."]}, "run_times": {"this_property": ["r²SCAN+U single point with electric field gradients (20 atoms, 196 k-points, spin-polarised): 2.0 min on 16 vCPUs (Intel Xeon).", "r²SCAN+U single point (20 atoms, 196 k-points, spin-polarised): 1.8 min on 16 vCPUs (AMD EPYC).", "Together these used 62 vCPU-minutes."]}}